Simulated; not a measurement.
{"formula": "CsKSiSe2S", "space_group": "C2/m", "property": "band gap", "method": {"name": "HSE06, without phonons or spin–orbit coupling, but for the values that name the coupling", "program": "dft", "known_error": "In our tests on 150 semiconductors to which it gave 1 to 4 eV, HSE06 missed the measured gap by 0.3 eV on average, and was up to about 1 eV too narrow in ionic ones."}, "notes": ["Coordinates of k are in the reciprocal axes of the conventional cell."], "values": {"band_gap_eV": 3.44, "gap_type": "indirect", "valence_top_at": "Γ", "conduction_bottom_at": "zone-boundary point k = (1, 0, −0.5)", "least_direct_gap_eV": 3.48, "least_direct_gap_at": "zone-boundary point k = (1, 0, −0.5)", "band_gap_with_spin_orbit_eV": 3.44}, "structure": {"cell": {"a": 13.855, "b": 7.023, "c": 10.105, "beta": 128.55}, "sites": [["Cs", "4i", 0.2089, 0, 0.8228], ["K", "4i", 0.4184, 0, 0.6426], ["Si", "4i", 0.1168, 0, 0.18], ["Se", "4i", 0.1153, 0, 0.3977], ["Se", "4i", 0.3032, 0, 0.2476], ["S", "4g", 0, 0.2306, 0]], "relaxed_in": "r²SCAN+rVV10", "starting_structure": "a calculated one from the Open Quantum Materials Database"}, "ground_state": {"method": "r²SCAN+rVV10", "program": "dft", "energy_above_hull_meV_per_atom": 5, "band_gap_eV": 2.81, "magnetic_order": "none"}, "notes_on_the_results": {"notes": ["Spin–orbit coupling doesn't change the gap in r²SCAN on this structure, and so is taken not to change HSE06's.", "The remaining notes are on the crystal's structure and ground state.", "The crystal's relaxation began in space group P-1 with 12 atoms in the primitive cell, and ended within 0.03 Å of the higher symmetry of space group C2/m."]}, "run_times": {"this_property": ["HSE06 single point with band energies (12 atoms, 36 k-points, bands at 7 k-points): 31 s on 32 vCPUs (Intel Xeon).", "r²SCAN single point (12 atoms, 36 k-points): 16 s on 4 vCPUs (Intel Xeon).", "r²SCAN single point (12 atoms, 120 k-points): 6 s on 16 vCPUs (AMD EPYC).", "r²SCAN single point with band energies, 2 runs (12 atoms, 36 k-points): 11 s (bands at 46 k-points) and 17 s (bands at 120 k-points) on 16 vCPUs (Intel Xeon).", "r²SCAN single point with band energies (12 atoms, 36 k-points, bands at 15 k-points): 23 s on 4 vCPUs (Intel Xeon).", "r²SCAN+SOC single point with band energies (12 atoms, 36 k-points, with a search for the band edges over many further k-points): 35 s on 16 vCPUs (Intel Xeon).", "Together these used 38 vCPU-minutes.", "Of these, the runs added for a study of the band edges with spin–orbit coupling (methods run: r²SCAN, r²SCAN+SOC) used 21 vCPU-minutes.", "A calculation may also rest on runs that weren't added for it."]}}